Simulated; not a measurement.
{"material": "TaB₂ on diamond(111)", "family": "contacts to diamond", "design": {"semiconductor": "diamond", "face": "(111)", "contact": "TaB2", "termination": null}, "name": "TaB₂ on diamond(111)", "semiconductor": "diamond", "semiconductor_face": "(111)", "contact": "TaB2", "contact_structure": "AlB₂ type", "contact_space_group": "P6/mmm", "spin": "none, so any magnetic order is left out", "terminating_element": null, "segregated_element": null, "method": "Periodic cells of alternating semiconductor and contact, each with two interfaces and its own orientation of the contact, which takes the strain. The learned potential PET-MAD chose each cell's endings and arrangement. Our DFT code then relaxed all but the semiconductor's middle in r²SCAN (PAW, 480 eV). A barrier joins r²SCAN's Fermi level to the bulk's HSE06 band edges through the electrostatic potential in that middle, with spin–orbit coupling in the valence edge. It and the interface energy are means of the cell's two interfaces. The interface energy is against the bulk semiconductor and the strained contact, whose strain energy is the learned potential's, at the chemical potentials given, which are in the middle of any range that is left free, and against the pure element for any added atoms. That with no reservoir has each cell at the potentials that favour it least, of those that the two crystals allow. A relaxation has settled once its forces are under 0.12 eV/Å and the next step promises under 0.03 eV, or once they are under 0.35 eV/Å and two steps have gained under 0.03 eV.", "check_against_measurements": {"summary": "This method failed its comparison with measurements on such contacts. Against published hole barriers of 38 contacts on bare or terminated diamond, it was 0.62 eV off (root mean square), and 0.31 eV too high on average. The difference between two contacts or terminations was 0.66 eV off, which ties with the 0.67 eV of predicting none. Compounds and interface energies are unchecked. That comparison came before terminated faces were made to keep their order, and a rerun of most of those cases was no better. The calculated gap is 5.30 eV, against a measured 5.47 (as quoted by Baumann and Nemanich, Journal of Applied Physics 83, 2072, 1998). So these values are this method's, and aren't known to be a real contact's.", "properties": {}}, "notes": ["with one cell, the barrier is that of the arrangement found, and another search could give a different one", "every interface is clean and at 0 K; the search lets the outer 3 to 4 Å of each crystal mix, which for a reactive metal can take up most or all of the contact, as that may be only 11 Å thick", "the search is short and can miss the lowest arrangement, and the barriers have no image lowering or band bending", "the k-mesh is shifted to leave out the zone's centre, so states at a band's very edge aren't sampled; a negative barrier means that the Fermi level lies in the band, and its size is rough", "VASP supplied the band edges' small steps from the k-mesh to the true extrema, and the spin–orbit shift"], "electron_barrier_eV": 4.19, "hole_barrier_eV": 1.1, "hse06_band_gap_eV": 5.3, "interface_energy_J_per_m2": 2.65, "interface_energy_with_no_reservoir_J_per_m2": 3.48, "values_are": "means over the cells", "cells_without_a_result": 0, "barrier_standard_error_eV": 0.14, "barrier_standard_error_is": "from the 0.14 eV by which such a contact's cells usually scatter", "chemical_potentials_against_the_elements_eV": {"C": 0.0, "Ta": -1.02, "B": -0.51}, "cells": [{"contact_face": "(10-10)", "contact_strains_percent": [2.2, -5.4], "area_angstrom2": 49.4, "formula": "C162B50Ta30", "electron_barrier_eV": 4.19, "hole_barrier_eV": 1.1, "interface_energy_J_per_m2": 2.65, "k_mesh": [6, 2, 1], "largest_force_eV_per_angstrom": 0.347, "relaxation_settled": true, "thickest_mixed_layer_angstrom": 0.0, "contact_atoms": 80, "contact_atoms_over_3.6_angstrom_from_the_semiconductors": 60, "structure_from_the_learned_potential": {"lattice_angstrom": [[0.0, 4.361, 0.0], [-11.33, -2.18, 0.0], [-2.88, -0.903, 34.367]], "species": ["Ta", "Ta", "Ta", "Ta", "Ta", "B", "B", "B", "B", "B", "B", "B", "B", "B", "B", "Ta", "Ta", "Ta", "Ta", "Ta", "C", "C", "C", "C", "C", "C", "C", "C", "C", "C", "C", "C", "C", "C", "C", "C", "C", "C", "C", "C", "C", "C", "C", "C", "C", "C", "C", "C", "C", "C", "C", "C", "C", "C", "C", "C", "C", "C", "C", "C", "C", "C", "C", "C", "C", "C", "C", "C", "C", "C", "C", "C", "C", "C", "C", "C", "C", "C", "C", "C", "C", "C", "C", "C", "C", "C", "C", "C", "C", "C", "C", "C", "C", "C", "C", "C", "C", "C", "C", "C", "C", "C", "C", "C", "C", "C", "C", "C", "C", "C", "C", "C", "C", "C", "C", "C", "C", "C", "C", "C", "C", "C", "C", "C", "C", "C", "C", "C", "C", "C", "C", "C", "C", "C", "C", "C", "C", "C", "C", "C", "C", "C", "C", "C", "C", "C", "C", "C", "C", "C", "C", "C", "C", "C", "C", "C", "C", "C", "C", "C", "C", "C", "C", "C", "C", "C", "C", "C", "C", "C", "C", "C", "C", "C", "C", "C", "C", "C", "C", "C", "C", "C", "Ta", "Ta", "Ta", "Ta", "Ta", "B", "B", "B", "B", "B", "B", "B", "B", "B", "B", "Ta", "Ta", "Ta", "Ta", "Ta", "B", "B", "B", "B", "B", "B", "B", "B", "B", "B", "Ta", "Ta", "Ta", "Ta", "Ta", "B", "B", "B", "B", "B", "B", "B", "B", "B", "B", "Ta", "Ta", "Ta", "Ta", "Ta", "B", "B", "B", "B", "B", "B", "B", "B", "B", "B"], "cartesian_positions_angstrom": [[-10.694, 0.634, -13.126], [-8.448, -1.559, -13.12], [-1.652, 0.618, -13.119], [-3.906, 2.812, -13.11], [-6.169, 0.634, -13.111], [-10.719, -1.546, -12.225], [-1.631, 2.798, -12.207], [-6.176, 2.814, -12.197], [-3.914, 0.636, -12.192], [-8.437, 0.626, -12.194], [-0.521, 3.884, -11.335], [-9.563, -0.489, -11.329], [-2.766, 1.739, -11.314], [-7.318, 1.74, -11.313], [-5.038, -0.482, -11.308], [-7.304, -0.446, -10.417], [-0.451, 1.697, -10.412], [-2.757, -0.443, -10.414], [-9.653, 1.68, -10.401], [-5.048, 1.696, -10.369], [-6.298, 0.721, -8.5], [-3.781, 0.719, -8.496], [-1.291, 0.728, -8.498], [-8.785, 0.728, -8.495], [-11.313, 0.71, -8.494], [-10.083, -1.47, -8.488], [-5.036, 2.872, -8.444], [-7.556, -1.443, -8.453], [-2.514, 2.917, -8.448], [-7.546, 1.466, -7.998], [-2.53, 1.464, -7.997], [-0.008, 1.438, -7.998], [-10.062, 1.441, -7.993], [-8.815, -0.724, -7.993], [-5.04, 1.433, -7.984], [-1.252, 3.636, -7.992], [-3.784, 3.627, -7.977], [-6.288, -0.731, -7.982], [-7.552, 1.45, -6.422], [-8.828, -0.715, -6.422], [-2.522, 1.464, -6.421], [-1.268, 3.638, -6.42], [-10.058, 1.462, -6.416], [-11.334, -0.739, -6.417], [-5.039, 1.446, -6.408], [-3.774, -0.725, -6.406], [-6.292, -0.718, -6.412], [-1.256, 2.18, -5.916], [-6.299, 2.184, -5.913], [-8.804, 2.192, -5.914], [-3.782, 2.178, -5.907], [-7.558, -0.004, -5.913], [-11.336, -2.192, -5.914], [-2.523, 0.014, -5.909], [-10.081, 0.009, -5.915], [-5.033, 0.001, -5.901], [-1.264, 2.18, -4.369], [-6.295, 2.178, -4.365], [-8.814, 2.18, -4.369], [-7.564, -0.001, -4.371], [-3.778, 2.177, -4.362], [-2.519, -0.001, -4.369], [-10.079, -0.005, -4.368], [-11.331, 2.18, -4.367], [-5.04, -0.001, -4.359], [-5.036, 2.906, -3.85], [-2.521, 2.908, -3.854], [-3.777, 0.723, -3.853], [-0.004, 2.906, -3.855], [-1.263, 0.725, -3.857], [-8.82, 0.726, -3.856], [-10.072, -1.458, -3.853], [-6.304, 0.723, -3.853], [-7.556, -1.454, -3.857], [-5.036, 2.907, -2.313], [-2.518, 2.907, -2.313], [-3.777, 0.727, -2.313], [0.0, 2.907, -2.313], [-1.259, 0.727, -2.313], [-8.812, 0.727, -2.313], [-10.071, -1.454, -2.313], [-6.294, 0.727, -2.313], [-7.553, -1.454, -2.313], [-3.777, -0.727, -1.799], [-1.259, 3.634, -1.799], [-2.518, 1.454, -1.799], [-10.071, 1.454, -1.799], [0.0, 1.454, -1.799], [-7.553, 1.454, -1.799], [-8.812, -0.727, -1.799], [-5.036, 1.454, -1.799], [-6.294, -0.727, -1.799], [-3.777, -0.727, -0.257], [-1.259, 3.634, -0.257], [-2.518, 1.454, -0.257], [-10.071, 1.454, -0.257], [0.0, 1.454, -0.257], [-7.553, 1.454, -0.257], [-8.812, -0.727, -0.257], [-5.036, 1.454, -0.257], [-6.294, -0.727, -0.257], [-2.518, 0.0, 0.257], [0.0, 4.361, 0.257], [-1.259, 2.18, 0.257], [-8.812, 2.18, 0.257], [-10.071, 0.0, 0.257], [-6.294, 2.18, 0.257], [-7.553, 0.0, 0.257], [-3.777, 2.18, 0.257], [-5.036, 0.0, 0.257], [-2.518, 0.0, 1.799], [0.0, 4.361, 1.799], [-1.259, 2.18, 1.799], [-8.812, 2.18, 1.799], [-10.071, 0.0, 1.799], [-6.294, 2.18, 1.799], [-7.553, 0.0, 1.799], [-3.777, 2.18, 1.799], [-5.036, 0.0, 1.799], [-1.259, 0.727, 2.313], [-10.071, -1.454, 2.313], [0.0, 2.907, 2.313], [-7.553, -1.454, 2.313], [-8.812, 0.727, 2.313], [-5.036, 2.907, 2.313], [-6.294, 0.727, 2.313], [-2.518, 2.907, 2.313], [-3.777, 0.727, 2.313], [-1.262, 0.722, 3.849], [-10.071, -1.455, 3.852], [0.002, 2.908, 3.855], [-7.558, -1.46, 3.854], [-8.818, 0.72, 3.852], [-5.039, 2.909, 3.857], [-6.299, 0.725, 3.853], [-2.522, 2.903, 3.856], [-3.783, 0.72, 3.856], [-0.002, 1.45, 4.36], [-10.068, 1.455, 4.367], [-7.562, 1.448, 4.371], [-1.261, 3.632, 4.368], [-8.812, -0.731, 4.37], [-6.301, -0.729, 4.366], [-5.042, 1.453, 4.369], [-3.777, -0.732, 4.374], [-2.522, 1.446, 4.371], [-11.332, -0.728, 5.899], [-10.076, 1.456, 5.908], [-8.816, -0.736, 5.914], [-1.26, 3.627, 5.914], [-6.292, -0.728, 5.911], [-5.04, 1.452, 5.913], [-3.779, -0.729, 5.918], [-7.556, 1.448, 5.918], [-2.529, 1.447, 5.917], [-5.031, 0.003, 6.422], [-11.332, -2.172, 6.408], [-1.261, 2.169, 6.413], [-10.077, -0.001, 6.405], [-8.819, 2.172, 6.428], [-6.299, 2.184, 6.419], [-7.549, -0.011, 6.424], [-3.792, 2.177, 6.427], [-2.515, -0.008, 6.432], [-1.258, 2.183, 7.983], [-10.081, 0.006, 7.978], [-11.333, -2.162, 7.991], [-3.785, 2.175, 7.996], [-5.036, 0.01, 8.005], [-7.553, -0.001, 7.996], [-6.305, 2.196, 8.0], [-8.827, 2.167, 8.004], [-2.511, -0.019, 8.01], [-8.813, 0.712, 8.459], [-11.336, 0.757, 8.45], [-2.528, 2.888, 8.46], [-6.288, 0.744, 8.493], [-3.751, 0.721, 8.503], [-7.587, -1.455, 8.502], [-5.051, 2.917, 8.502], [-1.262, 0.731, 8.507], [-10.075, -1.446, 8.506], [-11.311, 1.928, 10.38], [-6.704, 1.946, 10.41], [-2.27, 1.885, 10.426], [-4.573, -0.254, 10.426], [-9.052, -0.289, 10.427], [-9.04, 1.882, 11.32], [-11.321, -0.257, 11.317], [-2.262, -0.299, 11.323], [-6.794, -0.249, 11.338], [-4.508, 1.917, 11.344], [-7.922, -1.364, 12.204], [-10.185, 0.809, 12.207], [-1.116, 0.804, 12.204], [-3.4, 3.004, 12.218], [-5.642, 0.808, 12.235], [-10.19, -1.375, 13.117], [-1.124, 2.987, 13.118], [-7.912, 0.817, 13.127], [-3.378, 0.82, 13.127], [-5.666, 2.986, 13.134], [-10.184, 0.808, 14.027], [-7.925, -1.364, 14.028], [-3.389, 2.998, 14.034], [-1.12, 0.81, 14.024], [-5.65, 0.809, 14.039], [-11.319, -0.278, 14.932], [-9.054, 1.904, 14.934], [-4.521, 1.905, 14.94], [-2.253, -0.278, 14.935], [-6.79, -0.277, 14.941], [-11.316, 1.904, 15.831], [-9.054, -0.278, 15.835], [-4.52, -0.276, 15.84], [-2.254, 1.902, 15.832], [-6.787, 1.905, 15.835], [-11.319, -0.276, 16.736], [-9.053, 1.903, 16.738], [-4.522, 1.905, 16.739], [-2.253, -0.278, 16.736], [-6.789, -0.276, 16.741], [-1.121, 0.814, 17.635], [-10.187, 0.815, 17.638], [-5.657, 0.815, 17.64], [-3.388, 2.993, 17.638], [-7.921, -1.367, 17.641], [-1.121, 2.993, 18.536], [-10.184, -1.366, 18.535], [-5.655, 2.995, 18.538], [-3.389, 0.813, 18.531], [-7.922, 0.814, 18.54], [-1.121, 0.815, 19.436], [-10.186, 0.814, 19.443], [-5.657, 0.815, 19.443], [-3.39, 2.993, 19.438], [-7.921, -1.365, 19.446], [-2.261, -0.272, 20.337], [-11.316, -0.279, 20.348], [-6.79, -0.273, 20.352], [-4.522, 1.9, 20.342], [-9.057, 1.91, 20.349]]}, "structure_relaxed_in_r2scan": {"lattice_angstrom": [[0.0, 4.361, 0.0], [-11.33, -2.18, 0.0], [-2.876, -0.927, 34.424]], "species": ["Ta", "Ta", "Ta", "Ta", "Ta", "B", "B", "B", "B", "B", "B", "B", "B", "B", "B", "Ta", "Ta", "Ta", "Ta", "Ta", "C", "C", "C", "C", "C", "C", "C", "C", "C", "C", "C", "C", "C", "C", "C", "C", "C", "C", "C", "C", "C", "C", "C", "C", "C", "C", "C", "C", "C", "C", "C", "C", "C", "C", "C", "C", "C", "C", "C", "C", "C", "C", "C", "C", "C", "C", "C", "C", "C", "C", "C", "C", "C", "C", "C", "C", "C", "C", "C", "C", "C", "C", "C", "C", "C", "C", "C", "C", "C", "C", "C", "C", "C", "C", "C", "C", "C", "C", "C", "C", "C", "C", "C", "C", "C", "C", "C", "C", "C", "C", "C", "C", "C", "C", "C", "C", "C", "C", "C", "C", "C", "C", "C", "C", "C", "C", "C", "C", "C", "C", "C", "C", "C", "C", "C", "C", "C", "C", "C", "C", "C", "C", "C", "C", "C", "C", "C", "C", "C", "C", "C", "C", "C", "C", "C", "C", "C", "C", "C", "C", "C", "C", "C", "C", "C", "C", "C", "C", "C", "C", "C", "C", "C", "C", "C", "C", "C", "C", "C", "C", "C", "C", "Ta", "Ta", "Ta", "Ta", "Ta", "B", "B", "B", "B", "B", "B", "B", "B", "B", "B", "Ta", "Ta", "Ta", "Ta", "Ta", "B", "B", "B", "B", "B", "B", "B", "B", "B", "B", "Ta", "Ta", "Ta", "Ta", "Ta", "B", "B", "B", "B", "B", "B", "B", "B", "B", "B", "Ta", "Ta", "Ta", "Ta", "Ta", "B", "B", "B", "B", "B", "B", "B", "B", "B", "B"], "cartesian_positions_angstrom": [[-10.707, 0.651, -13.151], [-8.444, -1.536, -13.154], [-1.645, 0.644, -13.147], [-3.914, 2.836, -13.154], [-6.169, 0.655, -13.135], [-10.716, -1.526, -12.21], [-1.641, 2.819, -12.203], [-6.183, 2.835, -12.193], [-3.914, 0.659, -12.205], [-8.434, 0.649, -12.196], [-0.515, 3.898, -11.324], [-9.565, -0.47, -11.322], [-2.774, 1.767, -11.316], [-7.324, 1.766, -11.312], [-5.034, -0.476, -11.316], [-7.292, -0.421, -10.421], [-0.462, 1.71, -10.419], [-2.772, -0.417, -10.423], [-9.638, 1.699, -10.405], [-5.044, 1.692, -10.397], [-6.286, 0.736, -8.496], [-3.765, 0.735, -8.504], [-1.284, 0.734, -8.493], [-8.775, 0.732, -8.488], [-11.325, 0.718, -8.48], [-10.081, -1.462, -8.471], [-5.036, 2.9, -8.456], [-7.553, -1.436, -8.457], [-2.5, 2.921, -8.462], [-7.537, 1.47, -8.001], [-2.517, 1.474, -8.001], [-0.002, 1.449, -7.983], [-10.07, 1.442, -7.99], [-8.817, -0.723, -7.99], [-5.024, 1.459, -7.974], [-1.249, 3.642, -7.992], [-3.778, 3.634, -7.988], [-6.285, -0.725, -7.976], [-7.549, 1.464, -6.427], [-8.808, -0.717, -6.421], [-2.512, 1.462, -6.427], [-1.245, 3.645, -6.427], [-10.062, 1.457, -6.421], [-11.325, -0.722, -6.42], [-5.029, 1.458, -6.404], [-3.76, -0.716, -6.416], [-6.285, -0.711, -6.412], [-1.251, 2.191, -5.919], [-6.294, 2.191, -5.917], [-8.808, 2.188, -5.922], [-3.765, 2.19, -5.912], [-7.547, 0.014, -5.915], [-11.322, -2.173, -5.917], [-2.502, 0.011, -5.909], [-10.064, 0.005, -5.917], [-5.022, 0.007, -5.908], [-1.25, 2.183, -4.37], [-6.292, 2.184, -4.367], [-8.811, 2.182, -4.373], [-7.548, 0.006, -4.367], [-3.768, 2.184, -4.362], [-2.508, 0.005, -4.363], [-10.068, 0.003, -4.368], [-11.322, 2.182, -4.367], [-5.028, -0.001, -4.36], [-5.03, 2.906, -3.854], [-2.506, 2.91, -3.857], [-3.768, 0.73, -3.854], [0.006, 2.91, -3.854], [-1.25, 0.732, -3.855], [-8.808, 0.729, -3.857], [-10.066, -1.449, -3.854], [-6.287, 0.731, -3.855], [-7.554, -1.45, -3.859], [-5.036, 2.907, -2.313], [-2.518, 2.907, -2.313], [-3.777, 0.727, -2.313], [0.0, 2.907, -2.313], [-1.259, 0.727, -2.313], [-8.812, 0.727, -2.313], [-10.071, -1.454, -2.313], [-6.294, 0.727, -2.313], [-7.553, -1.454, -2.313], [-3.777, -0.727, -1.799], [-1.259, 3.634, -1.799], [-2.518, 1.454, -1.799], [-10.071, 1.454, -1.799], [0.0, 1.454, -1.799], [-7.553, 1.454, -1.799], [-8.812, -0.727, -1.799], [-5.036, 1.454, -1.799], [-6.294, -0.727, -1.799], [-3.777, -0.727, -0.257], [-1.259, 3.634, -0.257], [-2.518, 1.454, -0.257], [-10.071, 1.454, -0.257], [0.0, 1.454, -0.257], [-7.553, 1.454, -0.257], [-8.812, -0.727, -0.257], [-5.036, 1.454, -0.257], [-6.294, -0.727, -0.257], [-2.518, 0.0, 0.257], [0.0, 4.361, 0.257], [-1.259, 2.18, 0.257], [-8.812, 2.18, 0.257], [-10.071, 0.0, 0.257], [-6.294, 2.18, 0.257], [-7.553, 0.0, 0.257], [-3.777, 2.18, 0.257], [-5.036, 0.0, 0.257], [-2.518, 0.0, 1.799], [0.0, 4.361, 1.799], [-1.259, 2.18, 1.799], [-8.812, 2.18, 1.799], [-10.071, 0.0, 1.799], [-6.294, 2.18, 1.799], [-7.553, 0.0, 1.799], [-3.777, 2.18, 1.799], [-5.036, 0.0, 1.799], [-1.259, 0.727, 2.313], [-10.071, -1.454, 2.313], [0.0, 2.907, 2.313], [-7.553, -1.454, 2.313], [-8.812, 0.727, 2.313], [-5.036, 2.907, 2.313], [-6.294, 0.727, 2.313], [-2.518, 2.907, 2.313], [-3.777, 0.727, 2.313], [-1.255, 0.724, 3.857], [-10.069, -1.45, 3.855], [-0.0, 2.911, 3.854], [-7.555, -1.453, 3.855], [-8.812, 0.729, 3.854], [-5.037, 2.904, 3.855], [-6.299, 0.726, 3.856], [-2.525, 2.906, 3.856], [-3.778, 0.725, 3.858], [0.003, 1.46, 4.365], [-10.071, 1.455, 4.36], [-7.558, 1.454, 4.371], [-1.263, 3.628, 4.363], [-8.81, -0.723, 4.368], [-6.294, -0.729, 4.366], [-5.041, 1.452, 4.37], [-3.781, -0.73, 4.372], [-2.517, 1.452, 4.372], [-11.332, -0.723, 5.91], [-10.072, 1.449, 5.909], [-8.81, -0.728, 5.917], [-1.259, 3.628, 5.913], [-6.293, -0.726, 5.914], [-5.036, 1.459, 5.919], [-3.78, -0.726, 5.922], [-7.552, 1.453, 5.921], [-2.527, 1.453, 5.923], [-5.036, 0.007, 6.421], [-11.331, -2.174, 6.407], [-1.263, 2.175, 6.422], [-10.073, -0.005, 6.421], [-8.818, 2.176, 6.427], [-6.299, 2.184, 6.424], [-7.544, -0.002, 6.428], [-3.788, 2.181, 6.434], [-2.514, -0.004, 6.432], [-1.257, 2.189, 7.992], [-10.083, 0.008, 7.985], [-11.335, -2.178, 7.978], [-3.79, 2.181, 7.996], [-5.038, 0.015, 7.984], [-7.553, -0.004, 7.996], [-6.302, 2.192, 7.992], [-8.828, 2.165, 8.004], [-2.513, -0.012, 8.005], [-8.812, 0.713, 8.462], [-11.332, 0.742, 8.461], [-2.536, 2.899, 8.465], [-6.29, 0.737, 8.478], [-3.752, 0.725, 8.492], [-7.592, -1.456, 8.497], [-5.05, 2.924, 8.478], [-1.265, 0.727, 8.505], [-10.075, -1.454, 8.5], [-11.317, 1.947, 10.398], [-6.725, 1.938, 10.408], [-2.259, 1.874, 10.422], [-4.571, -0.253, 10.416], [-9.069, -0.303, 10.423], [-9.038, 1.87, 11.313], [-11.328, -0.247, 11.315], [-2.258, -0.31, 11.315], [-6.796, -0.254, 11.322], [-4.516, 1.92, 11.323], [-7.928, -1.373, 12.195], [-10.179, 0.802, 12.193], [-1.118, 0.798, 12.204], [-3.392, 2.999, 12.201], [-5.646, 0.802, 12.209], [-10.194, -1.379, 13.133], [-1.119, 2.982, 13.151], [-7.918, 0.812, 13.153], [-3.388, 0.813, 13.144], [-5.656, 2.986, 13.148], [-10.186, 0.806, 14.033], [-7.922, -1.369, 14.04], [-3.387, 2.992, 14.037], [-1.124, 0.805, 14.04], [-5.659, 0.807, 14.042], [-11.318, -0.286, 14.946], [-9.054, 1.902, 14.946], [-4.521, 1.899, 14.949], [-2.252, -0.279, 14.946], [-6.787, -0.282, 14.949], [-11.312, 1.898, 15.847], [-9.053, -0.28, 15.847], [-4.519, -0.279, 15.847], [-2.256, 1.899, 15.849], [-6.787, 1.899, 15.854], [-11.32, -0.282, 16.744], [-9.052, 1.899, 16.744], [-4.523, 1.901, 16.746], [-2.253, -0.281, 16.743], [-6.788, -0.28, 16.748], [-1.122, 0.81, 17.672], [-10.188, 0.811, 17.676], [-5.657, 0.81, 17.676], [-3.387, 2.989, 17.673], [-7.921, -1.369, 17.675], [-1.123, 2.991, 18.565], [-10.187, -1.371, 18.572], [-5.655, 2.991, 18.569], [-3.391, 0.808, 18.571], [-7.928, 0.812, 18.571], [-1.123, 0.811, 19.471], [-10.185, 0.808, 19.474], [-5.658, 0.809, 19.473], [-3.389, 2.992, 19.471], [-7.922, -1.365, 19.474], [-2.251, -0.278, 20.378], [-11.317, -0.282, 20.38], [-6.786, -0.276, 20.38], [-4.522, 1.898, 20.383], [-9.054, 1.904, 20.388]]}}], "notes_on_the_results": {"notes": ["the search could add or remove atoms at the chemical potentials given, as if from a reservoir, and the interface energy includes what that gained; had the two crystals been their only source, with pure elements left over, the same cells would give 3.48 J/m², or less if those elements reacted in turn"]}, "run_times": ["structure search with the learned potential PET-MAD, 5 runs (111 to 242 atoms): 473 to 1,431 s each on 16 vCPUs (AMD EPYC, Intel Xeon).", "r²SCAN relaxation in our DFT code (242 atoms): 401 s on 16 vCPUs (AMD EPYC).", "r²SCAN single point in our DFT code (242 atoms): 303 s on 16 vCPUs (AMD EPYC)."]}